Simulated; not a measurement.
{"formula": "Ni5Si", "space_group": "Cm", "property": "electric field gradients and quadrupole couplings", "method": {"name": "r²SCAN", "program": "our DFT code", "known_error": "In our tests on 74 crystals, none a known magnet or with a U, 83 quadrupole couplings lay typically 10% from the measured ones, but small ones can be far off, and in four salts with nearly degenerate d orbitals Fe's Mössbauer splittings were mostly 1.6 to 3 times too large."}, "notes": ["The gradients are for atoms at rest. Vzz is the tensor's principal value of largest size. A coupling is the size of eQVzz/h, for the isotope's tabulated quadrupole moment Q (Stone, IAEA, INDC(NDS)-0833, 2021). A site's number counts its element's sites in the structure's order.", "The gradients are those of the magnetic state, whose order, uneven filling of the orbitals or slight distortion can give a site a gradient or an asymmetry that the structure's symmetry forbids. Where it makes a site's atoms differ, the largest is given. An NQR line leaves out the hyperfine field of that order, which would split it.", "The remaining notes are on the crystal's structure and ground state.", "r²SCAN can give a metal moments that are too large, or that the real one lacks, and can choose the wrong order."], "caution": "Some of these results are doubtful; see the notes after them.", "values": {"sites": {"Ni1": {"Vzz_1e21_V_per_m2": -2.29, "asymmetry": 0.7, "Vzz_axis": "at 74° to its shortest bond (to Si)", "isotope": "61Ni", "quadrupole_coupling_size_MHz": 8.96, "highest_NQR_line_MHz": 4.83}, "Ni2": {"Vzz_1e21_V_per_m2": -1.22, "asymmetry": 0.56, "Vzz_axis": "at 84° to its shortest bond (to Si)", "isotope": "61Ni", "quadrupole_coupling_size_MHz": 4.77, "highest_NQR_line_MHz": 2.51}, "Ni3": {"Vzz_1e21_V_per_m2": -2.03, "asymmetry": 0.78, "Vzz_axis": "at 72° to its shortest bond (to Si)", "isotope": "61Ni", "quadrupole_coupling_size_MHz": 7.94, "highest_NQR_line_MHz": 4.35}, "Ni4": {"Vzz_1e21_V_per_m2": -1.46, "asymmetry": 0.71, "Vzz_axis": "at 82° to its shortest bond (to Si)", "isotope": "61Ni", "quadrupole_coupling_size_MHz": 5.73, "highest_NQR_line_MHz": 3.1}, "Ni5": {"Vzz_1e21_V_per_m2": -0.83, "asymmetry": 0.61, "Vzz_axis": "at 37° to its shortest bond (to Ni)", "isotope": "61Ni", "quadrupole_coupling_size_MHz": 3.24, "highest_NQR_line_MHz": 1.71}, "Si": {"Vzz_1e21_V_per_m2": 1.98, "asymmetry": 0.12}}}, "structure": {"cell": {"a": 9.028, "b": 2.541, "c": 5.734, "beta": 106.6}, "sites": [["Ni", "2a", 0, 0, 0], ["Ni", "2a", 0.0346, 0, 0.5944], ["Ni", "2a", 0.3171, 0, 0.6771], ["Ni", "2a", 0.3625, 0, 0.245], ["Ni", "2a", 0.6574, 0, 0.34], ["Si", "2a", 0.7021, 0, 0.9244]], "relaxed_in": "r²SCAN", "starting_structure": "a calculated one from the Alexandria database"}, "ground_state": {"method": "r²SCAN", "program": "our DFT code", "energy_above_hull_meV_per_atom": 108, "magnetic_order": "ferromagnetic", "kind_of_order_is_decided_in_this_method": false}, "notes_on_the_results": {"notes": ["By Löwdin's projections, Ni1's d orbitals hold 8.89 electrons, and dxy + dx²−y² − (dxz + dyz)/2 − dz² is −0.04, with z along the axis of Vzz; Ni3's d orbitals hold 8.88 electrons, and dxy + dx²−y² − (dxz + dyz)/2 − dz² is −0.04, with z along the axis of Vzz; Ni4's d orbitals hold 8.88 electrons, and dxy + dx²−y² − (dxz + dyz)/2 − dz² is −0.05, with z along the axis of Vzz. These counts move charge from anions to cations, so they compare only between sites with like neighbours, and to about 0.03 electron. A positive imbalance makes Vzz more positive, but uneven p orbitals, which aren't counted, often outweigh it.", "The gradient at Ni1, Ni2, Ni3, Ni4 and Ni5 is less sure than the known error says. In our repeats of gradients over 0.3 × 10²¹ V/m² that passed our other checks, our DFT code's and VASP's sizes differed by over a quarter at 17 of 48 sites of Ni and 12 of 44 of Ir, against 4% of all others.", "At Si, a coarser mesh of k-points may change the gradient by up to a quarter, or by 0.04 × 10²¹ V/m² where it is small.", "The remaining notes are on the crystal's structure and ground state.", "Another structure of this formula, one from Alexandria in space group Cmmm, lies 79 meV per atom below the crystal.", "The magnetic order is undecided, since the lowest states are too close to rank with confidence."]}, "run_times": {"this_property": ["Our DFT code, r²SCAN single point with electric field gradients, 2 runs (6 atoms, spin-polarised): 1.9 min (3,240 k-points) and 12 min (7,000 k-points) on 16 vCPUs.", "Our DFT code, r²SCAN single point (6 atoms, 1,600 k-points, spin-polarised): 2.0 min on 16 vCPUs (Intel Xeon).", "Together these used 4.3 vCPU-hours."]}}